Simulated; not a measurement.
{"formula": "Hf2TaAl", "space_group": "P4/mmm", "property": "relaxed structure and formation energy", "method": {"name": "r²SCAN", "program": "dft", "known_error": "On alloys and other crystals with few anions or none in our tests, it missed measured formation enthalpies by 0.05 eV per atom and volumes by 1.5% on average. Its competing phases and elements may have used any of our builds. Put on one zero, their energies agreed within 0.13 meV per atom in nine of ten, but about one magnetic run in fifty ended in another state."}, "notes": ["A learned potential took the relaxation's first steps, and DFT finished it. No distortion of lower symmetry was looked for, except any that an order of spins or orbitals brings, so the crystal may be unstable against one.", "The values with spin–orbit coupling rest on a further run, with no atom moved. All the others leave it out.", "The hull is built from a list of measured and predicted phases of these elements, in the same method. Most of those were relaxed by a learned potential and then loosely by DFT, which in a few left the potential's cell as it was.", "In our tests the cohesive energies of 22 transition metals missed by 0.4 eV per atom on average, and a compound carries its elements' errors in proportion.", "The states at the Fermi level are averaged over about 0.1 eV.", "The formation energy is relative to hcp Hf, bcc Ta and fcc Al.", "Our list of phases has no other structure of this formula, so none was compared."], "values": {"formation_energy_eV_per_atom": -0.173, "energy_above_hull_meV_per_atom": 90, "cohesive_energy_eV_per_atom": 6.24, "band_gap_eV": 0.0, "states_at_fermi_level_per_eV_per_atom": 0.92, "unenhanced_sommerfeld_coefficient_mJ_per_K2_per_mol_of_atoms": 2.17, "density_g_per_cm3": 12.18, "volume_Å3_per_atom": 19.26, "magnetic_order": "none", "formation_energy_with_spin_orbit_eV_per_atom": -0.173, "band_gap_with_spin_orbit_eV": 0.0, "states_at_fermi_level_with_spin_orbit_per_eV_per_atom": 0.94, "dimensions_of_bonding": 3, "is_polar": false, "nearest_neighbours_Å": {"Hf–Al": 2.98, "Hf–Ta": 2.98}, "neighbours": {"Hf": "4 Ta at 2.98 Å, 4 Al at 2.98 Å and 4 Hf at 3.07 Å [cuboctahedron]", "Ta": "8 Hf at 2.98 Å and 4 Al at 3.07 Å [cuboctahedron]", "Al": "8 Hf at 2.98 Å and 4 Ta at 3.07 Å [cuboctahedron]"}, "lowest_mixture_of_other_formulas": [{"formula": "Hf4Al3", "space_group": "P6/mmm", "share_of_atoms": 0.583, "formation_energy_eV_per_atom": -0.446, "structure_is_from": "the Materials Project"}, {"formula": "Ta", "space_group": "P-42_1m", "share_of_atoms": 0.25, "formation_energy_eV_per_atom": -0.01, "lies_below_the_elements_reference": true, "structure_is_from": "the Materials Project"}, {"formula": "Hf", "share_of_atoms": 0.167}], "energy_above_that_mixture_meV_per_atom": 90}, "structure": {"cell": {"a": 4.343, "c": 4.083}, "sites": [["Hf", "2e", 0, 0.5, 0.5], ["Ta", "1a", 0, 0, 0], ["Al", "1c", 0.5, 0.5, 0]], "relaxed_in": "r²SCAN", "before_relaxation": {"source": "a calculated one from the Alexandria database", "space_group": "P4/mmm", "cell": {"a": 4.367, "c": 4.074}, "sites": [["Hf", "2e", 0, 0.5, 0.5], ["Ta", "1a", 0, 0, 0], ["Al", "1c", 0.5, 0.5, 0]]}}, "notes_on_the_results": {"notes": ["No lower state came from starting with parallel or opposed spins. The first, coarse run had moments, which died in the relaxation."]}, "run_times": {"relaxation_and_ground_state": ["The learned potential PET-MAD, first guess at the structure, which DFT may not use (4 atoms): 13 s on 4 vCPUs (AMD EPYC).", "r²SCAN single point, 14 runs: from 8 s (4 atoms, 384 k-points, light settings) to 29 s (8 atoms, 192 k-points, spin-polarised, light settings) on 4 vCPUs (Intel Xeon), summing to 3.8 min.", "r²SCAN relaxation, 2 runs (4 atoms, 490 k-points, spin-polarised, 7 steps): 24 to 30 s each on 4 vCPUs (Intel Xeon).", "r²SCAN relaxation (4 atoms, 2,662 k-points, 5 steps): 13 s on 16 vCPUs (Intel Xeon).", "r²SCAN single point with band energies (4 atoms, 588 k-points, bands at 262 k-points): 12 s on 4 vCPUs (Intel Xeon).", "r²SCAN single point with density of states (4 atoms, 2,000 k-points): 22 s on 4 vCPUs (Intel Xeon).", "r²SCAN+SOC single point with density of states (4 atoms, 2,000 k-points): 19 s on 16 vCPUs (Intel Xeon).", "Together these used 30 vCPU-minutes."]}}